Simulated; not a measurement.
{"formula": "Ca2Si3", "space_group": "Cmcm", "property": "plasma frequency and Fermi velocity", "method": {"name": "r²SCAN", "program": "The DFT code and BoltzTraP2 26.3.1", "known_error": "In our tests on 28 metals, its plasma frequencies missed the measured ones by 13% in the median and were mostly too high, most of all in the magnets Fe and FeSn, at 1.7 and 2.6 times the measured."}, "notes": ["BoltzTraP2 interpolated the bands from 440 irreducible k-points. The sums over the Fermi surface are at 300 K, without spin–orbit coupling. The plasma frequency is Drude's, unscreened. All electrons are taken to have one mean free path λ, which isn't calculated. Correlations that make electrons heavier are left out."], "values": {"plasma_frequency_eV": 3.6, "rms_fermi_velocity_1e5_m_per_s": 5.11, "resistivity_times_mean_free_path_1e-16_ohm_m2": 20.9, "lowest_plasma_frequency_eV": 1.97, "highest_plasma_frequency_eV": 5.38, "resistivity_times_mean_free_path_along_best_axis_1e-16_ohm_m2": 9.71, "resistivity_times_mean_free_path_along_worst_axis_1e-16_ohm_m2": 65.7}, "structure": {"cell": {"a": 4.477, "b": 24.887, "c": 3.907}, "sites": [["Ca", "4c", 0, 0.0722, 0.25], ["Ca", "4c", 0, 0.7976, 0.25], ["Si", "4c", 0, 0.3808, 0.25], ["Si", "4c", 0, 0.4755, 0.25], ["Si", "4c", 0, 0.6738, 0.25]], "relaxed_in": "r²SCAN", "starting_structure": "a calculated one from the Alexandria database"}, "ground_state": {"method": "r²SCAN", "program": "dft", "energy_above_hull_meV_per_atom": 42, "magnetic_order": "none"}, "notes_on_the_results": {"notes": ["The plasma frequency is 5.38 eV along c, 2.46 along a and 1.97 along b, with a root mean square of 3.60. On their own k-mesh, these sums have 0.41 states per eV and atom at the Fermi level.", "The resistivity times λ is 9.71 × 10⁻¹⁶ Ω m² along c, 39.8 along a and 65.7 along b, with a harmonic mean of 20.9."]}, "run_times": {"this_property": ["r²SCAN single point with band energies, 5 runs (10 atoms, 200 k-points): from 7 s (bands at 80 k-points) to 12 s (bands at 320 k-points) on 16 vCPUs (AMD EPYC), summing to 48 s.", "BoltzTraP2, band interpolation and Boltzmann transport, 3 runs (10 atoms): from 3 s (6 bands, 80 irreducible k-points) to 5 s (6 bands, 440 irreducible k-points) on 4 vCPUs (AMD EPYC), summing to 11 s.", "Together these used 14 vCPU-minutes."]}}